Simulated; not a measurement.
{"formula": "Sr2CeCu2S5", "space_group": "C2/m", "property": "spin–orbit splittings at the band edges", "method": {"name": "r²SCAN with spin–orbit coupling", "program": "dft", "known_error": "In our tests on 11 semiconductors with no atom heavier than tellurium, r²SCAN's split-off energies were typically 5% under the measured ones (in Carrier and Wei, arXiv:cond-mat/0403409), while its gaps are usually too narrow, and its spin splittings have had only one test against measurement (Sakano et al., arXiv:1205.3005)."}, "notes": ["The bands, and so the gap, were made self-consistent with spin–orbit coupling, with no atom moved.", "The crystal has an inversion, which with time reversal keeps every level twofold, so no band's spins are split.", "Coordinates of k are in the reciprocal axes of the conventional cell.", "The remaining notes are on the crystal's structure and ground state.", "r²SCAN leaves the 4f electron of trivalent Ce at the Fermi level, which can make an insulator a metal. A partly filled 4f shell has several states in r²SCAN, and a calculation can end in one that is up to 0.1 eV per atom above the lowest.", "r²SCAN puts Cu's and Ag's filled d levels too high, so such a compound's gap is typically 0.6 to 1.1 eV too narrow, and can close."], "caution": "The crystal's structure or ground state is in some doubt; see the notes after the results.", "values": {"r²SCAN_gap_without_the_coupling_eV": 0.38, "r²SCAN_gap_with_the_coupling_eV": 0.26, "valence_top_at": "Γ", "conduction_bottom_at": "zone-boundary point k = (0.5, 0.5, 0)", "valence_spin_splitting_meV": 0, "valence_spin_splitting_coefficient_α_eV_Å": 0, "conduction_spin_splitting_meV": 0, "conduction_spin_splitting_coefficient_α_eV_Å": 0}, "structure": {"cell": {"a": 13.052, "b": 3.999, "c": 9.296, "beta": 115.61}, "sites": [["Sr", "4i", 0.1719, 0, 0.6942], ["Ce", "2a", 0, 0, 0], ["Cu", "4i", 0.4417, 0, 0.7014], ["S", "2d", 0, 0.5, 0.5], ["S", "4i", 0.155, 0, 0.3103], ["S", "4i", 0.3842, 0, 0.0744]], "relaxed_in": "r²SCAN", "starting_structure": "a guess, made by putting other elements into another crystal's structure, and relaxing or resizing it with learned potentials"}, "ground_state": {"method": "r²SCAN", "program": "dft", "energy_above_hull_meV_per_atom": 0, "magnetic_order": "none"}, "notes_on_the_results": {"notes": ["Without the coupling, the conduction edge at the zone-boundary point k = (0.5, 0.5, 0) has three levels within 147 meV. With it, the second pair of levels there lies 216 meV higher than the first, and the third 325 meV higher. The closest fit to one threefold level has a split-off energy of 250 meV. That doesn't count as a value, since they may be unrelated f levels of Ce.", "Without the coupling, the valence edge isn't a threefold level that lies clear of the other bands, so it gets no split-off energy.", "The remaining notes are on the crystal's structure and ground state.", "Its Ce comes out tetravalent, with no moment, which is doubtful in a compound without N, O, F or Cl: in our tests Ce was trivalent in all 30 such compounds that had a gap and a measured structure, though most of their formulas ask for that. So the real crystal, if it exists, may have moments on Ce, and then a narrower gap or none, whatever the method's usual error."]}, "run_times": {"this_property": ["r²SCAN+SOC single point with band energies (10 atoms, 81 k-points, with a search for the band edges over many further k-points): 10 s on 16 vCPUs (AMD EPYC)."]}}